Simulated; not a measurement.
{"formula": "Ni3Si", "space_group": "Pm-3m", "property": "core-level shift in X-ray photoemission", "of": {"line": "Si 2p", "reference": "silicon, in space group 227"}, "method": {"name": "r²SCAN without spin–orbit coupling, with a core electron lifted to the Fermi level on one atom in a supercell of 64 atoms, and the valence electrons relaxed (ΔSCF). Our own script subtracts the reference crystal's result", "program": "VASP 6.6.1, with our DFT code and pydefect 0.10.1 for a charged supercell's images", "known_error": "In our tests on 43 lines of metals it missed the measured shifts by 0.3 eV on average, and Pd's and Pt's in intermetallics were about 0.6 too high."}, "notes": ["The reference is counted from its valence band's top, so the shift is higher than it would be from its Fermi level, by up to its gap. The reference's hole is corrected for its periodic images, and that is subtracted with it.", "A positive shift is a higher binding energy than the reference's. The initial-state part is from the level's depth in the ground state, and the screening part is positive where the hole is screened less well than in the reference. Satellites, vibrations and surfaces are left out.", "The level's depth is from the crystal's own cell, and the screening part from two runs of the supercell with the same settings, with the hole and without. There the hole's atom is a species of its own, and the others may have softer PAW files.", "The reference was calculated at its measured structure."], "caution": "The crystal's structure or ground state is in some doubt; see the notes after the results.", "structure": {"cell": {"a": 3.464}, "sites": [["Ni", "3c", 0, 0.5, 0.5], ["Si", "1a", 0, 0, 0]], "relaxed_in": "r²SCAN", "starting_structure": "a calculated one from the Materials Project"}, "values": {"binding_energy_from_the_fermi_level_eV": 99.65, "binding_energy_shift_eV": 0.86, "initial_state_part_eV": 0.98, "screening_part_eV": -0.12, "counted_from": "the Fermi level", "reference_counted_from": "the valence band's top"}, "ground_state": {"method": "r²SCAN", "program": "our DFT code", "energy_above_hull_meV_per_atom": 0, "magnetic_order": "none"}, "notes_on_the_results": {"notes": ["The remaining notes are on the crystal's structure and ground state.", "Learned potentials relaxed some other structures of this formula and put them higher, and DFT didn't calculate them, so one may still be lower."]}, "run_times": {"this_property": ["Our DFT code, r²SCAN DFPT permittivity and Born charges with their ground state (2 atoms, 9×9×9 k-mesh, 9×9×9 k-mesh for the density and further k-points of its own for the field's response): 3 s on 4 vCPUs (AMD EPYC).", "pydefect, image-charge correction: 2 s on 4 vCPUs (AMD EPYC).", "Its runs, timed or not, include those on its reference."]}}